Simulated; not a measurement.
{"formula": "BeV2O6", "space_group": "C2/c", "property": "elastic stiffness", "method": {"name": "r²SCAN, from the stresses under small strains with the atoms relaxed, at 0 K", "program": "dft", "known_error": "In our tests of r²SCAN on semiconductors and insulators without moments, the bulk modulus was typically 6% from the measured one (167 crystals), and the shear modulus 4%, mostly too high (57)."}, "notes": ["The remaining notes are on the crystal's structure and ground state.", "In our tests on thirteen oxides of pentavalent V, the gap in r²SCAN was from 13% narrower than the measured one to 30% wider, and more often wider."], "caution": "Some of these results are doubtful; see the notes after them.", "values": {"bulk_modulus_GPa": null, "shear_modulus_GPa": null, "young_modulus_GPa": null, "poisson_ratio": null, "elastically_stable": null, "elastic_constants_GPa": null, "density_g_per_cm3": 2.54}, "structure": {"cell": {"a": 10.426, "b": 11.14, "c": 5.434, "beta": 120.9}, "sites": [["Be", "4e", 0, 0.2312, 0.25], ["V", "8f", 0.2376, 0.4142, 0.7234], ["O", "8f", 0.096, 0.1451, 0.1639], ["O", "8f", 0.1075, 0.3162, 0.5202], ["O", "8f", 0.2168, 0.4575, 1.0164]], "relaxed_in": "r²SCAN", "starting_structure": "a calculated one from the Alexandria database"}, "ground_state": {"method": "r²SCAN", "program": "dft", "energy_above_hull_meV_per_atom": 6, "magnetic_order": "none"}, "notes_on_the_results": {"notes": ["A strain of about 1% moves atoms by up to 0.59 Å, too far for the stresses to be taken as linear in it, so there are no reliable elastic constants. The crystal is very soft along that motion, or unstable. Atoms of the site O3, counting that element's sites in the structure's order, move furthest, one of them roughly along [101], under the strain ε₅ = −1.5%, ε₆ = +1.5% (x along a and y in the plane of a and b).", "A linear fit to the stresses all the same gives, in GPa, C₁₁ = 25.0, C₁₂ = −6.0, C₁₃ = 17.7, C₂₂ = 35.7, C₂₃ = −2.7, C₃₃ = 15.5, C₄₄ = 13.0, C₅₅ = 15.9, C₆₆ = 21.0, C₁₅ = 7.9, C₂₅ = −0.6, C₃₅ = −4.0, C₄₆ = 9.3 (atoms relaxed under strains of about 1%, x along a and y in the plane of a and b). By those the crystal would be mechanically unstable, but such a fit can't show that it is. These numbers may be far off, and don't count as results."]}, "run_times": {"this_property": ["r²SCAN relaxation in a fixed cell for the elastic constants, 8 runs (18 atoms, 72 k-points): from 14 s (6 steps) to 49 s (12 steps) on 16 vCPUs, summing to 4.3 min."]}}